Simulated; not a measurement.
{"formula": "RbPuSiS4", "space_group": "P-1", "property": "band gap", "method": {"name": "HSE06, without phonons or spin–orbit coupling", "program": "dft", "known_error": "We have no test on such magnets, and in our tests on four magnetic dioxides of actinides HSE06 missed the measured gap by 0.3 eV on average."}, "notes": ["Spin–orbit coupling, which is left out, splits a partly filled f shell, and may change this gap markedly.", "The remaining notes are on the crystal's structure and ground state.", "A partly filled 5f shell has several states in r²SCAN, and a calculation can end in one that is up to 0.1 eV per atom above the lowest, with another gap and another ranking of the magnetic orders. An order of the 5f electrons can distort a crystal far more here than it really does: in our tests it strained a cubic one by 3.5%.", "r²SCAN puts the filled 5f levels of plutonium too high and the empty ones too low, so the real gap may be much wider than r²SCAN's.", "r²SCAN+rVV10 can choose the wrong magnetic order, or give one to a crystal that really has none."], "caution": "The crystal's structure or ground state is in some doubt; see the notes after the results.", "structure": {"cell": {"a": 6.458, "b": 6.64, "c": 8.888, "alpha": 89.67, "beta": 71.6, "gamma": 85.09}, "sites": [["Rb", "2i", 0.2267, 0.25, 0.0638], ["Pu", "2i", 0.2683, 0.2857, 0.5477], ["Si", "2i", 0.287, 0.7477, 0.3218], ["S", "2i", 0.0869, 0.764, 0.1755], ["S", "2i", 0.0949, 0.7267, 0.5644], ["S", "2i", 0.4821, 0.5111, 0.7275], ["S", "2i", 0.4884, 0.9901, 0.2966]], "relaxed_in": "r²SCAN+rVV10", "starting_structure": "a calculated one from the Alexandria database"}, "values": {"band_gap_eV": 2.89, "gap_type": "direct", "valence_top_at": "Γ", "conduction_bottom_at": "Γ", "least_direct_gap_eV": 2.89, "band_gap_with_spin_orbit_eV": null}, "ground_state": {"method": "r²SCAN+rVV10", "program": "dft", "energy_above_hull_meV_per_atom": 0, "band_gap_eV": 0.82, "band_gap_with_spin_orbit_eV": 0.64, "magnetic_order": "ferromagnetic", "kind_of_order_is_decided_in_this_method": false}, "notes_on_the_results": {"notes": ["Both edges belong to the majority spin.", "HSE06 with spin–orbit coupling isn't set up here for magnets. The change that the coupling makes in r²SCAN+rVV10 would leave a gap of 2.71 eV, but what it does to this partly filled shell there needn't hold in HSE06.", "The remaining notes are on the crystal's structure and ground state.", "The crystal's relaxation began in space group P2_1/m with 14 atoms in the primitive cell, and didn't keep that symmetry.", "The ground state's moments on plutonium are the spins alone, without the orbital moments that spin–orbit coupling brings. The real moments on plutonium, and their order, may be quite different, or they may vanish.", "The magnetic order is undecided, since an order that lay near or below parallel spins in rougher runs has no final run on this structure."]}, "run_times": {"this_property": ["HSE06 single point with band energies, 2 runs (14 atoms, 24 k-points, bands at 6 k-points, spin-polarised): 15 to 23 min each on 16 vCPUs (Intel Xeon).", "PBEsol+U single point, 2 runs (14 atoms, 12 k-points, spin-polarised): 15 to 76 s each on 4 vCPUs (Intel Xeon).", "PBEsol+U search for the lowest filling of the orbitals (14 atoms, 12 k-points, spin-polarised, light settings): 82 s on 4 vCPUs (Intel Xeon).", "Together these used 10 vCPU-hours."]}}